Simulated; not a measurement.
{"formula": "Co3(P2O7)2", "space_group": "P-1", "property": "band gap and magnetic moments under pressure", "method": {"name": "r²SCAN+U (U = 2.3 eV on Co), from cells of slightly less and more volume with the shape and atoms relaxed, at 0 K", "program": "dft", "known_error": "In our tests of r²SCAN on nine mostly stiff crystals without moments, the gap's dE/d ln V was on average 1.0 eV from the measured one and its dE/dP 7 meV per GPa, though a soft crystal's error per GPa can be many times that, and those tests say nothing of a magnet's slopes."}, "notes": ["The remaining notes are on the crystal's structure and ground state.", "In our tests on oxides, the gap in r²SCAN with a U missed measured ones by 0.5 eV on average, and was about as often too wide as too narrow.", "r²SCAN+U can choose the wrong magnetic order, or give one to a crystal that really has none."], "caution": "Some of these results are doubtful; see the notes after them.", "structure": {"cell": {"a": 5.597, "b": 6.877, "c": 7.297, "alpha": 98.12, "beta": 91.21, "gamma": 108.53}, "sites": [["Co", "1a", 0, 0, 0], ["Co", "2i", 0.354, 0.5227, 0.3263], ["P", "2i", 0.0752, 0.2992, 0.6792], ["P", "2i", 0.3596, 0.6968, 0.932], ["O", "2i", 0.0115, 0.0953, 0.7439], ["O", "2i", 0.1445, 0.6631, 0.4245], ["O", "2i", 0.1527, 0.4733, 0.8584], ["O", "2i", 0.2375, 0.8545, 0.903], ["O", "2i", 0.3033, 0.3567, 0.5551], ["O", "2i", 0.4061, 0.2897, 0.1828], ["O", "2i", 0.4301, 0.6896, 0.131]], "relaxed_in": "r²SCAN+U (U = 2.3 eV on Co)", "starting_structure": "a calculated one from the Materials Project"}, "values": {"gap_slope_with_pressure_meV_per_GPa": -70.3, "gap_slope_with_log_volume_eV": 0.79, "least_direct_gap_slope_with_log_volume_eV": 0.56, "log_moment_slope_with_log_volume": -0.02, "hydrostatic_bulk_modulus_GPa": 11.3}, "ground_state": {"method": "r²SCAN+U", "program": "dft", "energy_above_hull_meV_per_atom": 87, "band_gap_eV": 0.91, "magnetic_order": "antiferromagnetic", "kind_of_order_is_decided_in_this_method": false}, "notes_on_the_results": {"notes": ["With 2% less and more volume (steps of 0.02 in ln V), and the shape and atoms relaxed, in the same magnetic order, the pressure changes by +0.26 and −0.19 GPa, which is a bulk modulus of 11.3 GPa. Each 1% of volume changes a by 0.20%, b by 0.24% and c by 0.25%, and the angles too.", "The r²SCAN+U gap changes by −18 meV when squeezed and by +14 meV when stretched, so dE/d ln V is 0.79 eV and dE/dP is −70.3 meV per GPa.", "The least direct gap changes by −9 meV when squeezed and by +13 meV when stretched, so its dE/d ln V is 0.56 eV and its dE/dP is −49.5 meV per GPa.", "The integral of the spin density's size, which is 0.51 μB per atom, changes by +0.04% when squeezed and by −0.03% when stretched, so d ln m/d ln V is −0.02.", "A slope of under 1 eV in the volume is within the method's error, so even its sign is unsure.", "The remaining notes are on the crystal's structure and ground state.", "Another structure of this formula, one from the Materials Project in space group P2_1/c, lies 46 meV per atom below the crystal."]}, "run_times": {"this_property": ["r²SCAN+U relaxation in a fixed cell, 11 runs (42 atoms, 80 k-points, spin-polarised): from 1.9 min (4 steps) to 5.9 min (8 steps) on 16 vCPUs, summing to 37 min.", "r²SCAN+U single point with band energies, 3 runs (42 atoms, 80 k-points, spin-polarised): from 1.8 min (bands at 80 k-points) to 3.9 min (bands at 49 k-points) on 16 vCPUs, summing to 8.3 min.", "Together these used 12 vCPU-hours."]}}